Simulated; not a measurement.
{"material": "A free film of antipolar orthorhombic (Pbca) Hf0.5Zr0.5O2 with (211) faces, 5 layers of cations thick, at +3% biaxial strain, bare", "series": ["A free film of antipolar orthorhombic (Pbca) Hf0.5Zr0.5O2 with (211) faces, 5 layers of cations thick, bare. What changes is the strain.", "A free film of Hf0.5Zr0.5O2 with faces that come from the fluorite cube's {111}, 5 layers of cations thick, at +3% biaxial strain, bare. What changes is the phase and its face.", "A free film of a compound in the phase antipolar orthorhombic (Pbca) with (211) faces, 5 layers of cations thick, at +3% biaxial strain, bare. What changes is the compound."], "method": "Plane-wave PAW DFT in VASP 6.6.1, with static nuclei and a 600 eV cutoff, on a neutral periodic film of Zr20Hf20O80 with 14 Å of vacuum and a dipole correction. It was cut from the crystal's r²SCAN+rVV10 structure (indexed on a cell of 10.023, 5.238 and 5.063 Å at 90.0°, 90.0° and 90.0°), with a face of 7.504 × 12.763 Å at 88.9°. Hf and Zr fill alternate planes, which cross the film. Energies are on a 1×1 k-mesh that is shifted off Γ. Levels are on a 2×2 one with Γ, which can miss a band's edge, and so are HSE06's energies, as differences from r²SCAN+rVV10's. One-shot HSE06 is HSE06's energy and levels on r²SCAN+rVV10's orbitals, without self-consistency. There is no vibrational energy, substrate or electrode. The learned potential PET-MAD, with an electrostatic term of ours, relaxed 864 arrangements of a face on 1 cut between the layers of cations, with the inside held, and then 32 whole films. It also relaxed 8 starts made from the forms that like films take at another thickness or strain, in a smaller cell or in a like compound, or from its own with Hf and Zr exchanged. With steps from PET-MAD, r²SCAN+rVV10 relaxed 5 structures, and this is the lowest that keeps the phase. The others ended +0.20, +0.21, +0.42 and -1.37 eV from it. No larger cell was searched, and no other phase unless this film or a like one fell into it. Every atom was free, with no symmetry. The other functionals' values are single points on that structure and on its crystal's. By our own marks, a film keeps its phase if at most a twentieth of its middle layers' bonds break, as few are new, and as vectors they lie within 0.35 Å of the crystal's on average. A bond that moves by over 1.2 Å counts as broken.", "known_errors": ["r²SCAN+rVV10's bare surface energies, as means over Wulff shapes, against 17 measured on oxides, nearly all by calorimetry on powders: 28% off on average (our mark is 25%), and 7 are too large in size; the changes between them are 79% off (mark 50%), and 37 of 49 go the right way. This missed our marks. The measurements disagree too: monoclinic ZrO2 has 3.45 J/m² by its heat of solution (Radha et al., 2009), and 1.93 by that of adsorbing water (Drazin and Castro, 2015).", "r²SCAN+rVV10's shifts of the outer atoms, against 18 from diffraction on TiO2, Al2O3, MgO and ZnO: 64% off on average (our mark is 40%), and 12 are too large in size; 16 of 18 have the right sign. This missed our marks.", "The crystals' ionisation energies in HSE06, one-shot or self-consistent, against 9 from photoemission on oxides and GaN: 7% off on average (our mark is 10%), and 3 are too large in size; the changes between them are 71% off (mark 50%), and 24 of 27 go the right way. This missed our marks.", "A search with twice the effort, from another seed, found a lower form, by over 0.02 J/m², in 0 of 40 bare films that keep their phase. The largest gain was 0.00 J/m², or 0% of their mean surface energy.", "The records give the forms so found, but a film with no such start may have missed as much.", "In PBEsol, Quantum ESPRESSO's energies for each area differ from VASP's by 1.1% on average, in 82 of our bare films.", "On average over the 306 of our bare Hf0.5Zr0.5O2 films that had both, one-shot HSE06 differs from self-consistent HSE06 by 0.2% in the energy for each area, +0.05 eV (+0.6%) in the ionisation energy and +0.13 eV (+2.4%) in the gap."], "doubts": ["Some of these results are doubtful; see the notes after them."], "thickness_at_the_crystal's_density_nm": 1.44, "r²SCAN+rVV10_phase": "Of the 106 bonds that its middle has as cut, it has broken 4, and it has made 3 new. As vectors they lie 0.29 Å from the crystal's. The coordination there is 6.8. So it keeps its phase. It is only metastable, as another film that was found lies 1.37 eV a cell (34 meV per cation) lower in r²SCAN+rVV10, at the same lattice. Of the 106 bonds that that one's middle has as cut, it has broken 16, and it has made 4 new. As vectors they lie 0.43 Å from the crystal's. The coordination there is 6.8. So it has left its phase, as it was cut. Of the compound's crystals that we calculated, each turned and strained to fit, the nearest to its middle is monoclinic (P2₁/c), with the atoms a root-mean-square 0.51 Å off, and the next is polar orthorhombic (Pca2₁), at 0.53 Å. That is no close fit.", "energies": {"about": "The film's energy over that of its crystal under the same strain, for the area of its two faces, so it's their mean.", "surface_energy_J_per_m2": {"r²SCAN+rVV10": 1.622, "r²SCAN": 1.389, "PBEsol": 1.274, "LDA": 1.457, "one-shot HSE06": 1.24, "spread_as_percent_of_the_main_value": 24}, "the_compound's_usual_phase": "monoclinic (P2₁/c)", "the_film's_energy_over_that_phase's_crystal_meV_per_cation": {"r²SCAN+rVV10": 577.4, "r²SCAN": 515.8, "PBEsol": 493.7, "LDA": 569.5, "one-shot HSE06": 496.2}, "its_own_crystal's_part_of_that_meV_per_cation": {"r²SCAN+rVV10": 92.8, "r²SCAN": 100.8, "PBEsol": 112.9, "LDA": 134.1, "one-shot HSE06": 125.6}}, "r²SCAN+rVV10_stress": {"about": "The film's stress beyond its crystal's, as the mean of its two faces. It's positive where a face would shrink, and x is along the cell's first axis.", "surface_stress_N_per_m": {"xx": -0.75, "yy": -3.42, "xy": 2.36}, "the_crystal's_own_GPa": {"xx": 10.53, "yy": 11.02, "xy": 0.93}}, "levels_eV": {"the_top's_vacuum_over_the_bottom's": {"r²SCAN+rVV10": -0.08, "r²SCAN": -0.08, "PBEsol": -0.07, "LDA": -0.08}, "about_the_edges": "Against the vacuum beside each face. The film's own edges are its last filled and first empty levels, wherever in the film they lie. The crystal's edges are those of the bulk, placed by the mean potential at the middle layers' cations, so they leave out surface states and confinement.", "the_film's_own_edges": {"r²SCAN+rVV10": {"top": {"ionisation_energy": 6.95, "electron_affinity": 2.61}, "bottom": {"ionisation_energy": 7.03, "electron_affinity": 2.69}, "gap": 4.34}, "one-shot HSE06": {"top": {"ionisation_energy": 7.69, "electron_affinity": 2.12}, "bottom": {"ionisation_energy": 7.77, "electron_affinity": 2.2}, "gap": 5.57}}, "the_crystal's_edges": {"r²SCAN+rVV10": {"top": {"ionisation_energy": 6.83, "electron_affinity": 2.54}, "bottom": {"ionisation_energy": 6.91, "electron_affinity": 2.63}, "gap": 4.28}, "one-shot HSE06": {"top": {"ionisation_energy": 7.57, "electron_affinity": 2.07}, "bottom": {"ionisation_energy": 7.66, "electron_affinity": 2.15}, "gap": 5.5}}}, "r²SCAN+rVV10_structure": {"about": "Coordinations are Hoppe's effective ones, with their weighted bond lengths. An anion's charge is Bader's, with its hydrogens'. A face's anions are those down to 1.2 Å under its outer layer of cations.", "space_group_within_0.05_A": "P1", "its_cut_leaves_two_like_faces": true, "the_crystal": {"coordination": 6.8, "bond_A": 2.16, "bader_charge_e": 2.68, "anions": ["8 O on 3 cations at 2.13 Å, -1.33 e", "8 O on 4 cations at 2.20 Å, -1.35 e"]}, "layers_of_cations_from_the_top": {"coordination": [5.3, 6.7, 6.8, 6.7, 5.2], "bond_A": [2.093, 2.147, 2.159, 2.146, 2.086], "bader_charge_e": [2.62, 2.67, 2.67, 2.66, 2.62]}, "spacings_between_them_A": [2.867, 2.823, 2.823, 2.863], "their_changes_from_the_crystal's_percent": [-0.2, -1.7, -1.7, -0.3], "each_face's_anions_and_any_foreign_ones_inside": {"top": ["4 O on 2 cations at 2.00 Å, -1.27 e", "5 O on 3 cations at 2.17 Å, -1.34 e", "5 O on 4 cations at 2.22 Å, -1.36 e"], "bottom": ["5 O on 2 cations at 2.01 Å, -1.27 e", "5 O on 3 cations at 2.15 Å, -1.34 e", "5 O on 4 cations at 2.22 Å, -1.35 e"]}, "cell_A": [[7.504, 0.0, 0.0], [0.255, 12.76, 0.0], [0.0, 0.0, 27.7]], "fractional_positions": {"O": "0.9574 0.5996 0.7474; 0.9034 0.0019 0.7420; 0.6979 0.7820 0.7353; 0.7576 0.2510 0.7351; 0.6128 0.4851 0.7338; 0.3717 0.9974 0.7323; 0.1752 0.8009 0.7280; 0.2875 0.2819 0.7270; 0.4492 0.6764 0.6963; 0.0207 0.1685 0.6847; 0.1341 0.4753 0.6839; 0.6647 0.9449 0.6761; 0.5161 0.1779 0.6740; 0.9413 0.7050 0.6716; 0.7877 0.3657 0.6603; 0.9985 0.9196 0.6473; 0.4558 0.4065 0.6446; 0.3714 0.8308 0.6401; 0.6955 0.5863 0.6389; 0.2544 0.0785 0.6336; 0.1300 0.3102 0.6297; 0.2191 0.6232 0.6266; 0.7773 0.1098 0.6247; 0.7175 0.7793 0.6092; 0.9600 0.4969 0.5874; 0.4920 0.9910 0.5814; 0.6004 0.2952 0.5738; 0.4612 0.5304 0.5723; 0.0783 0.7998 0.5716; 0.9860 0.0200 0.5683; 0.2707 0.1770 0.5566; 0.4432 0.7482 0.5485; 0.9476 0.2509 0.5466; 0.7967 0.6403 0.5368; 0.2124 0.4057 0.5356; 0.7275 0.9058 0.5309; 0.6431 0.1250 0.5285; 0.1411 0.6220 0.5266; 0.2351 0.9365 0.5213; 0.7204 0.4352 0.5201; 0.4530 0.3153 0.4791; 0.9443 0.8130 0.4785; 0.0356 0.1272 0.4709; 0.5288 0.6252 0.4706; 0.4492 0.8447 0.4695; 0.9563 0.3439 0.4657; 0.3798 0.1050 0.4623; 0.2186 0.4935 0.4534; 0.7263 0.9995 0.4520; 0.8996 0.5705 0.4436; 0.1908 0.7295 0.4321; 0.7062 0.2205 0.4290; 0.0969 0.9493 0.4272; 0.5668 0.4557 0.4242; 0.6886 0.7573 0.4186; 0.2142 0.2532 0.4121; 0.4531 0.9703 0.3892; 0.4025 0.6389 0.3756; 0.9537 0.1246 0.3742; 0.0351 0.4379 0.3706; 0.9288 0.6726 0.3667; 0.4731 0.1647 0.3614; 0.8020 0.9156 0.3606; 0.7118 0.3398 0.3553; 0.1745 0.8282 0.3523; 0.3802 0.3834 0.3373; 0.2259 0.0443 0.3295; 0.6676 0.5747 0.3277; 0.5126 0.8011 0.3228; 0.1647 0.5762 0.3154; 0.0299 0.2701 0.3153; 0.7254 0.0720 0.3045; 0.8958 0.4681 0.2729; 0.9909 0.9492 0.2723; 0.8068 0.7555 0.2681; 0.4770 0.9656 0.2652; 0.5593 0.2638 0.2643; 0.4473 0.5089 0.2621; 0.2655 0.7433 0.2591; 0.2098 0.1461 0.2526", "Hf": "0.7230 0.6216 0.7126; 0.9254 0.8618 0.7112; 0.5545 0.3476 0.7069; 0.2847 0.1273 0.7026; 0.4841 0.6832 0.6136; 0.2310 0.4582 0.6084; 0.7638 0.9365 0.6042; 0.0333 0.1681 0.6024; 0.9835 0.4986 0.5058; 0.2186 0.7657 0.5056; 0.7268 0.2688 0.5039; 0.5005 0.9950 0.5027; 0.6710 0.5939 0.4045; 0.2244 0.0804 0.4040; 0.9571 0.8190 0.4030; 0.4828 0.3109 0.4001; 0.1363 0.4089 0.3062; 0.4098 0.6424 0.2998; 0.0089 0.1079 0.2979; 0.7188 0.8994 0.2925", "Zr": "0.4548 0.8510 0.7086; 0.1588 0.6385 0.7040; 0.7725 0.1067 0.7014; 0.0223 0.3370 0.6962; 0.6882 0.4406 0.5986; 0.2212 0.9299 0.5966; 0.9487 0.6698 0.5959; 0.5054 0.1560 0.5956; 0.6775 0.7541 0.4976; 0.4423 0.4831 0.4963; 0.1898 0.2517 0.4942; 0.9571 0.9846 0.4941; 0.1457 0.5809 0.3976; 0.4125 0.8135 0.3956; 0.9362 0.2890 0.3930; 0.6842 0.0665 0.3871; 0.8982 0.6257 0.2967; 0.6214 0.4012 0.2911; 0.2445 0.8849 0.2874; 0.4435 0.1282 0.2863"}}, "notes_on_the_results": {"doubts": ["Any faces with which it leaves its phase are passed over, so its faces needn't be those that it has at other thicknesses.", "It may be partway to the monoclinic (P2₁/c) phase, whose crystal, turned and evenly strained, fits its middle better than its own does: the atoms are a root-mean-square 0.26 Å off, against 0.38.", "No barrier towards the lower film was calculated, so this one may only rest on a shoulder on the way there."]}, "run_times": ["a crystal's r²SCAN+rVV10 relaxation in VASP, with steps from PET-MAD, 6 runs (12 to 24 atoms): 246 to 1,233 s each on 16 vCPUs (AMD EPYC, Intel Xeon).", "a search of the faces with the learned potential PET-MAD, 2 runs (120 atoms): 596 to 1,785 s each on 16 vCPUs (AMD EPYC, Intel Xeon).", "a film's r²SCAN+rVV10 relaxation in VASP, with steps from PET-MAD, 5 runs (120 atoms): 1,006 to 1,270 s each on 32 vCPUs (AMD EPYC, Intel Xeon).", "relaxations with the learned potential PET-MAD, 2 runs (120 atoms): 93 to 177 s each on 8 vCPUs (AMD EPYC, Intel Xeon).", "a film's single points in VASP, in r²SCAN+rVV10, r²SCAN, PBEsol and the LDA, with Bader's charges by critic2 (120 atoms): 3,662 s on 32 vCPUs (Intel Xeon).", "a film's one-shot HSE06 single point in VASP, after one in r²SCAN+rVV10 (120 atoms): 5,849 s on 32 vCPUs (AMD EPYC).", "a crystal's single points in VASP, in r²SCAN+rVV10, r²SCAN, PBEsol and the LDA, with Bader's charges by critic2, 2 runs (24 atoms): 363 to 374 s each on 8 vCPUs (AMD EPYC, Intel Xeon).", "a crystal's one-shot HSE06 single point in VASP, after one in r²SCAN+rVV10, 3 runs (24 atoms): 281 to 952 s each on 16 vCPUs (AMD EPYC, Intel Xeon).", "a crystal's single points in VASP, in r²SCAN+rVV10, r²SCAN, PBEsol and the LDA, with Bader's charges by critic2, 2 runs (12 to 24 atoms): 322 to 505 s each on 16 vCPUs (AMD EPYC).", "a crystal's one-shot HSE06 single point in VASP, after one in r²SCAN+rVV10 (12 atoms): 210 s on 8 vCPUs (AMD EPYC)."]}